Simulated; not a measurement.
{"formula": "Ca5MgZn", "space_group": "P4/mmm", "property": "magnetic ground state among collinear orders", "method": {"name": "r²SCAN", "program": "dft", "known_error": "On metals with no moment on V to Ni or in an f shell in our tests, it told rightly whether a magnet has a net moment or is an antiferromagnet in 4 of 7, gave moments to 7 of 18 that have no magnetic order, and made weak magnets' moments several times too large. Its competing phases and elements may have used any of our builds. Put on one zero, their energies agreed within 0.13 meV per atom in nine of ten, but about one magnetic run in fifty ended in another state."}, "notes": ["The moments are spins alone, and a site's is that within a sphere whose radius is about 0.4 of its atom's shortest bond.", "A label such as Ca2 counts that element's sites, in the structure's order.", "r²SCAN can give a metal moments that are too large, or that the real one lacks, and can choose the wrong order."], "caution": "Some of these results are doubtful; see the notes after them.", "values": {"magnetic_order": "ferromagnetic", "kind_of_order_is_decided_in_this_method": true, "net_moment_μB_per_formula_unit": 0.95, "magnetisation_T": 0.045, "site_moments_μB": {"Ca2": 0.06, "Mg": 0.08, "Zn": 0.25}, "spin_polarisation_at_fermi_level_percent": -33, "list_of_orders": [{"order": "parallel spins", "energy_meV_per_magnetic_atom": 0}, {"order": "spins opposed in half of the Zn–Zn pairs at 9.09 Å", "energy_meV_per_magnetic_atom": 17.3}, {"order": "spins opposed in all of the Zn–Zn pairs at 9.09 Å", "energy_meV_per_magnetic_atom": 31}, {"order": "no moments", "energy_meV_per_magnetic_atom": 63}]}, "structure": {"cell": {"a": 5.185, "c": 9.057}, "sites": [["Ca", "1a", 0, 0, 0], ["Ca", "4i", 0, 0.5, 0.3043], ["Mg", "1c", 0.5, 0.5, 0], ["Zn", "1b", 0, 0, 0.5]], "relaxed_in": "r²SCAN", "starting_structure": "a calculated one from the Alexandria database"}, "ground_state": {"method": "r²SCAN", "program": "dft", "energy_above_hull_meV_per_atom": 68}, "notes_on_the_results": {"notes": ["By their coarse meshes of k-points, the list's energies can be several meV off.", "The polarisation is averaged over about 0.1 eV, and is negative since it favours the minority spin.", "This is the lowest state found from eight collinear starts. The list's distances and energies, per Zn, are from rougher runs with fewer k-points, on the structure relaxed from parallel spins. With the two compared states relaxed and with the full k-points, the best other state of short period (spins opposed in all of the pairs at 9.09 Å) lies 24 meV per Zn higher. Most of the moment lies outside the spheres of the atoms that count as magnetic, so these energies aren't couplings between those atoms' spins. An order that turns over less often, as with two layers up and two down, or unevenly, as with one spin in four, lies closer to parallel spins, at +16.7 meV per Zn with the full k-points, but isn't counted as the best other state."]}}